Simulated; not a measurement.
{"formula": "CaNb2O6", "space_group": "P-31m", "property": "electronic permittivity and Born charges", "method": {"name": "HSE06 perturbation theory, with the ions held, on the structure from r²SCAN", "program": "dft", "known_error": "In our tests of HSE06 on 19 crystals without moments, the electronic permittivity was typically 2% from the measured one, and at worst 35% too low."}, "notes": ["The indices and the reflectance, at normal incidence, hold well below the gap and above the vibrations, and the polarisability is by Clausius and Mossotti's relation. A single permittivity is a mean over directions, and the single index and the reflectance follow from the mean electronic permittivity. The principal indices are listed lowest first, and the birefringence is their spread.", "Tensors have x along a and y in the plane of a and b, and a Born tensor is that of the atom at its site's listed position, with a row for each direction of the field.", "The remaining notes are on the crystal's structure and ground state.", "In a wide-gap oxide of Ti, V, Nb, Ta, Mo or W, the gap in r²SCAN is typically 0 to 15% below the measured edge of absorption, by our tests."], "caution": "Some of these results are doubtful; see the notes after them.", "structure": {"cell": {"a": 5.276, "c": 4.953}, "sites": [["Ca", "1a", 0, 0, 0], ["Nb", "2d", "1/3", "2/3", 0.5], ["O", "6k", 0.3695, 0, 0.283]], "relaxed_in": "r²SCAN", "starting_structure": "a calculated one from the Open Quantum Materials Database"}, "values": {"electronic_permittivity": 4.1, "refractive_index": 2.02, "principal_refractive_indices": [1.761, 2.143, 2.143], "birefringence": 0.382, "reflectance_below_the_gap": 0.115, "electronic_polarisability_Å3_per_formula_unit": 14.5, "electronic_permittivity_tensor": [[4.59, 0, 0], [0, 4.59, 0], [0, 0, 3.1]], "born_charges_e": [{"site": "Ca", "mean": 2.78, "tensor": [[2.59, 0, 0], [0, 2.59, 0], [0, 0, 3.15]]}, {"site": "Nb", "mean": 6.22, "tensor": [[7.62, 0, 0], [0, 7.62, 0], [0, 0, 3.41]]}, {"site": "O", "mean": -2.54, "tensor": [[-1.72, 0, -0.7], [0, -4.23, 0], [-0.64, 0, -1.66]]}]}, "measured": ["Measured on CaNb2O6 (Pbcn): refractive index 2.19 (along c, immersion in S-Se melts).", "Measured on CaNb2O6 (Pbcn): refractive index 2.07 (along a, alpha index).", "Measured on CaNb2O6 (Pbcn): refractive index 2.1 (along b, immersion in S-Se melts)."], "ground_state": {"method": "r²SCAN", "program": "dft", "energy_above_hull_meV_per_atom": 47, "magnetic_order": "none"}, "notes_on_the_results": {"notes": ["The structure's stability wasn't tested in HSE06. In r²SCAN a vibration at Γ is imaginary, at 110i cm⁻¹.", "The remaining notes are on the crystal's structure and ground state.", "The crystal lies 47 meV per atom above another structure of this formula, a measured one (COD 9000191) in space group Pbcn."]}, "run_times": {"this_property": ["HSE06 single point (9 atoms, 3×3×3 k-mesh): 6 s on 16 vCPUs (AMD EPYC).", "HSE06 DFPT permittivity and Born charges with their ground state (9 atoms, 3×3×3 k-mesh, further k-points of its own for the field's response): 20 s on 16 vCPUs (AMD EPYC).", "Together these used 6.9 vCPU-minutes."]}}